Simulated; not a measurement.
{"material": "amorphous SiO₂/largely crystalline HfO₂ with an oxide layer of 75% La and 25% Lu", "family": "dipole layers between amorphous silica and largely crystalline hafnia", "design": {"dopant": "Lu", "codopant": "La", "share": 75}, "added_cations_1e14_per_cm2": {"La": 5.44, "Lu": 1.81}, "method": "Learned potentials made this structure. NEP89 quenched the two films, and PET-MAD relaxed them, and then, with every mass set to 25 u, melted the middle of the stack at 5000 K, held it at 3200 K for 4.5 ps, cooled it to 1400 K in 9 ps and then to 100 K, and relaxed it. r²SCAN at 500 eV (PAW, Γ point, dipole correction) then relaxed it for up to 12 steps, towards 0.12 eV/Å. Atoms tagged 0 stayed where the potentials put them, and those tagged 2 moved as one body. The undoped stacks' and crystalline oxides' values were calculated beforehand in the DFT code, with the same PAW files. A threshold shift is the vacuum step of a blank, which is the same stack with a layer of HfO₂, less this stack's.", "check_against_measurements": "This method missed its check: for six elements, differences between mean shifts were 0.32 V off, where 0.25 was allowed and predicting no change gives 0.44. That supports a large change's direction, and not its size. The other quantities are unchecked. No measured shift was compared for Lu.", "limits": "There is no silicon channel, gate metal or fixed charge, and the layer was put at the interface by hand. The potentials have no explicit long-range electrostatics. PET-MAD's energies favour large dipoles more than r²SCAN's do, so it probably exaggerates differences between layers. The slab's free faces can set its gap. The melt's height is fixed by an assumed volume for each oxide, which the added thickness mostly repeats.", "note": "This is one small glass. Its step scatters from glass to glass by 0.6 to 1.2 V, depending on the layer, so only the mean of many is a prediction. A state's shares are as the DFT code divides it among the atoms, and another division would give other shares.", "zero_of_the_shifts": "The blank only adds HfO₂ to HfO₂, which should shift nothing, yet its vacuum step lies 0.26 ± 0.05 V from that of the stack with no layer, for an unknown cause. So the zero of these shifts is unsure by about that much, and those from the blank were mostly more negative than the measured ones.", "threshold_shift_of_all_cells_V": {"mean": -0.518, "standard_error": 0.065, "cells": 128, "mean_from_the_stack_with_no_layer": -0.254}, "r2SCAN": {"vacuum_step_hafnia_less_silica_eV": -0.534, "slab_gap_eV": 4.12, "highest_filled_state_shares": {"Si": 0.01, "O": 0.92, "Hf": 0.02, "La": 0.01, "Lu": 0.05}, "lowest_empty_state_shares": {"Si": 0.03, "O": 0.52, "Hf": 0.25, "La": 0.18, "Lu": 0.02}, "threshold_shift_V": -0.862, "largest_force_left_eV_per_angstrom": 0.105, "dopants": {"La": {"effective_coordination_number": 4.34, "oxygen_bond_angstrom": 2.369, "share_of_its_oxygens_on_Si": 0.35, "share_of_its_oxygens_on_Hf": 0.65}, "Lu": {"effective_coordination_number": 5.26, "oxygen_bond_angstrom": 2.208, "share_of_its_oxygens_on_Si": 0.45, "share_of_its_oxygens_on_Hf": 0.55}}, "Si_O_Si_bridges": 42, "oxygens_on_one_Si": 12, "O_O_bonds": 0}, "structure_from_the_learned_potentials": {"cell_angstrom": [10.5, 10.5, 29.0], "elements": "Si O O Si O O O O O O O O O O Si O O O O Si O Si O Si O O O Si O O Si O Si Si O O O O O Si O O Si Si Si Si Si O O O O O O Si Si O O O Si Si Si Si O O O O O O Si Si O O O O Hf O O Hf Hf O O Hf O O O O O Hf Hf O O Hf Hf O O Hf O O O O O Hf O O O Hf Hf Hf O O Hf O O O Hf O O O O O O O O Hf O Hf Hf Hf Hf O O O O O O O O Hf Hf Hf Hf O O O O La La O La Lu O La O La Lu La O O O O O O O O", "tags": "10011111001101001000000010101101100110010001010000011001001111001111100122122122222111111222112121112121222112121222112211221121211122121222111111111111111111111111", "positions_angstrom": [[5.774, 5.225, 9.841], [6.033, 1.217, 6.282], [3.886, 8.082, 8.598], [4.394, 4.152, 12.276], [1.171, 1.271, 11.998], [0.336, 5.897, 12.353], [9.946, 0.459, 10.152], [8.236, 7.674, 12.606], [4.447, 2.524, 8.009], [1.002, 2.716, 5.246], [3.136, 3.115, 12.361], [7.603, 2.01, 11.384], [8.086, 0.843, 7.968], [1.551, 8.021, 9.781], [3.244, 1.565, 8.538], [6.092, 9.52, 7.814], [4.236, 5.37, 13.321], [9.304, 9.105, 8.017], [6.905, 5.936, 6.011], [1.547, 9.244, 5.849], [5.449, 5.414, 8.261], [9.769, 4.477, 8.478], [0.288, 3.91, 7.378], [2.596, 6.413, 5.972], [5.118, 1.029, 11.845], [10.462, 9.365, 5.57], [7.931, 9.463, 10.108], [6.982, 0.121, 6.984], [5.704, 9.502, 15.824], [4.49, 4.763, 10.752], [2.14, 1.703, 5.86], [8.916, 4.29, 11.546], [6.136, 7.978, 16.159], [4.805, 9.402, 8.785], [7.857, 9.764, 5.916], [9.084, 3.198, 9.23], [5.792, 3.397, 12.682], [8.753, 5.523, 7.788], [1.642, 5.239, 5.374], [2.047, 2.452, 11.35], [5.622, 3.816, 6.11], [9.032, 7.354, 5.953], [8.516, 5.862, 6.224], [6.369, 1.853, 12.487], [4.952, 2.414, 6.458], [10.435, 0.222, 11.76], [9.152, 8.893, 6.382], [4.192, 6.049, 5.953], [2.104, 0.169, 5.308], [2.278, 7.878, 5.267], [9.487, 4.816, 5.363], [2.789, 1.992, 10.002], [0.53, 9.154, 11.802], [5.515, 5.344, 6.625], [2.284, 7.912, 8.35], [5.297, 9.424, 10.317], [2.138, 6.531, 7.527], [2.01, 1.713, 7.496], [8.813, 10.322, 9.104], [2.006, 8.593, 11.272], [10.453, 4.805, 11.273], [8.082, 3.306, 10.531], [3.814, 0.082, 8.376], [1.738, 9.137, 7.453], [10.334, 5.429, 9.716], [9.53, 0.306, 13.09], [6.494, 6.487, 10.559], [2.986, 9.91, 11.265], [4.577, 10.006, 11.658], [0.465, 4.179, 5.788], [3.65, 2.209, 5.511], [4.939, 9.159, 12.962], [7.179, 10.01, 23.688], [1.932, 2.999, 23.706], [7.238, 8.132, 19.585], [1.932, 10.004, 23.693], [4.375, 6.496, 23.754], [2.311, 8.358, 19.614], [5.804, 2.999, 22.214], [9.619, 3.003, 23.752], [7.179, 3.006, 23.682], [0.559, 10.004, 22.222], [9.621, 6.506, 23.745], [1.403, 7.798, 14.704], [4.791, 7.026, 15.971], [8.267, 3.341, 18.919], [3.381, 10.059, 19.791], [10.325, 4.597, 15.82], [7.017, 4.736, 19.581], [1.931, 6.506, 23.704], [4.375, 2.994, 23.749], [0.561, 3.005, 22.231], [2.089, 4.773, 19.474], [1.102, 1.122, 18.06], [9.944, 4.754, 21.936], [5.65, 1.071, 16.03], [1.968, 8.252, 21.742], [6.777, 3.966, 9.899], [8.426, 6.237, 19.424], [5.753, 1.111, 17.986], [7.216, 8.253, 21.737], [10.05, 6.761, 18.37], [9.942, 8.255, 21.93], [9.679, 10.188, 16.072], [1.971, 4.756, 21.749], [8.474, 8.254, 23.319], [3.223, 1.246, 23.327], [7.001, 1.358, 19.434], [8.951, 0.916, 18.808], [7.217, 4.762, 21.733], [2.283, 1.138, 19.728], [4.374, 9.996, 23.752], [6.494, 9.956, 20.04], [9.62, 10.004, 23.745], [8.47, 1.254, 23.316], [7.214, 1.255, 21.73], [8.972, 8.572, 18.666], [0.773, 6.523, 20.0], [9.943, 1.257, 21.932], [4.688, 1.247, 21.93], [4.895, 2.976, 15.674], [3.56, 0.725, 16.05], [4.693, 4.75, 21.939], [3.223, 8.246, 23.328], [2.747, 7.458, 12.071], [4.544, 6.44, 18.183], [8.471, 4.754, 23.319], [10.236, 10.033, 18.009], [5.805, 10.0, 22.219], [3.584, 8.201, 18.002], [5.913, 6.552, 20.037], [1.57, 4.539, 15.0], [1.967, 1.259, 21.742], [4.691, 8.248, 21.936], [10.334, 2.671, 16.466], [7.181, 6.505, 23.698], [1.002, 3.628, 11.043], [0.562, 6.505, 22.227], [5.81, 6.5, 22.224], [3.226, 4.747, 23.332], [10.073, 2.672, 18.486], [3.285, 6.433, 19.837], [0.794, 9.971, 20.063], [3.009, 2.926, 19.074], [6.007, 3.012, 20.142], [9.58, 8.333, 14.439], [2.823, 2.937, 16.549], [8.869, 3.902, 14.676], [3.099, 8.979, 15.936], [2.106, 6.156, 13.588], [7.412, 2.161, 16.247], [6.678, 4.289, 15.668], [9.671, 6.429, 16.394], [8.721, 7.451, 10.494], [8.937, 1.616, 14.916], [5.989, 7.218, 12.908], [3.111, 5.12, 17.69], [6.846, 1.304, 13.917], [7.237, 7.413, 15.126], [6.397, 7.815, 17.769], [0.696, 3.0, 20.118], [0.97, 8.344, 17.941], [6.055, 4.997, 17.845], [0.374, 4.695, 18.061]]}, "structure_after_r2SCAN": {"cell_angstrom": [10.5, 10.5, 29.0], "elements": "Si O O Si O O O O O O O O O O Si O O O O Si O Si O Si O O O Si O O Si O Si Si O O O O O Si O O Si Si Si Si Si O O O O O O Si Si O O O Si Si Si Si O O O O O O Si Si O O O O Hf O O Hf Hf O O Hf O O O O O Hf Hf O O Hf Hf O O Hf O O O O O Hf O O O Hf Hf Hf O O Hf O O O Hf O O O O O O O O Hf O Hf Hf Hf Hf O O O O O O O O Hf Hf Hf Hf O O O O La La O La Lu O La O La Lu La O O O O O O O O", "tags": "10011111001101001000000010101101100110010001010000011001001111001111100122122122222111111222112121112121222112121222112211221121211122121222111111111111111111111111", "positions_angstrom": [[5.744, 5.176, 9.814], [6.033, 1.217, 6.282], [3.886, 8.082, 8.598], [4.365, 4.096, 12.202], [1.15, 1.24, 11.982], [0.258, 5.974, 12.275], [10.002, 0.472, 10.055], [8.003, 7.686, 12.456], [4.447, 2.524, 8.009], [1.002, 2.716, 5.246], [3.118, 3.062, 12.335], [7.59, 1.958, 11.24], [8.086, 0.843, 7.968], [1.51, 7.934, 9.754], [3.244, 1.565, 8.538], [6.092, 9.52, 7.814], [4.237, 5.317, 13.24], [9.304, 9.105, 8.017], [6.905, 5.936, 6.011], [1.547, 9.244, 5.849], [5.449, 5.414, 8.261], [9.769, 4.477, 8.478], [0.288, 3.91, 7.378], [2.596, 6.413, 5.972], [5.009, 1.123, 11.464], [10.462, 9.365, 5.57], [7.935, 9.509, 10.094], [6.982, 0.121, 6.984], [5.427, 9.387, 15.543], [4.438, 4.713, 10.682], [2.14, 1.703, 5.86], [8.875, 4.292, 11.476], [5.62, 7.813, 15.808], [4.805, 9.402, 8.785], [7.857, 9.764, 5.916], [9.084, 3.184, 9.181], [5.786, 3.351, 12.54], [8.753, 5.523, 7.788], [1.642, 5.239, 5.374], [1.998, 2.44, 11.338], [5.622, 3.816, 6.11], [9.032, 7.354, 5.953], [8.516, 5.862, 6.224], [6.281, 1.796, 12.233], [4.952, 2.414, 6.458], [10.415, 0.204, 11.664], [9.152, 8.893, 6.382], [4.192, 6.049, 5.953], [2.104, 0.169, 5.308], [2.278, 7.878, 5.267], [9.487, 4.816, 5.363], [2.718, 2.024, 9.966], [0.496, 9.136, 11.732], [5.515, 5.344, 6.625], [2.284, 7.912, 8.35], [5.269, 9.331, 10.333], [2.138, 6.531, 7.527], [2.01, 1.713, 7.496], [8.827, 10.336, 9.081], [1.96, 8.577, 11.205], [10.411, 4.821, 11.249], [8.071, 3.291, 10.462], [3.814, 0.082, 8.376], [1.738, 9.137, 7.453], [10.348, 5.422, 9.69], [9.4, 0.292, 12.884], [6.435, 6.463, 10.481], [2.884, 9.923, 11.026], [4.436, 10.1, 11.523], [0.465, 4.179, 5.788], [3.65, 2.209, 5.511], [4.695, 9.398, 12.914], [6.622, 9.802, 23.276], [1.374, 2.79, 23.293], [6.708, 7.927, 19.188], [1.374, 9.795, 23.281], [3.817, 6.287, 23.342], [1.784, 8.158, 19.25], [5.246, 2.791, 21.802], [9.061, 2.794, 23.339], [6.621, 2.798, 23.269], [0.001, 9.796, 21.809], [9.063, 6.298, 23.333], [1.123, 7.726, 14.522], [4.179, 7.028, 15.561], [7.785, 3.173, 18.532], [2.829, 9.891, 19.425], [10.029, 4.462, 15.453], [6.48, 4.523, 19.155], [1.374, 6.298, 23.292], [3.817, 2.785, 23.337], [0.003, 2.797, 21.818], [1.563, 4.586, 19.078], [0.621, 0.896, 17.665], [9.386, 4.545, 21.524], [5.366, 0.972, 15.586], [1.41, 8.043, 21.329], [6.756, 3.931, 9.838], [7.884, 6.04, 19.01], [5.313, 1.001, 17.547], [6.658, 8.045, 21.324], [9.524, 6.572, 18.002], [9.385, 8.047, 21.518], [9.259, 10.044, 15.758], [1.413, 4.548, 21.336], [7.916, 8.046, 22.906], [2.666, 1.038, 22.914], [6.509, 1.17, 19.034], [8.461, 0.747, 18.428], [6.66, 4.553, 21.32], [1.759, 0.981, 19.332], [3.817, 9.788, 23.34], [5.973, 9.761, 19.61], [9.063, 9.796, 23.332], [7.913, 1.046, 22.903], [6.657, 1.046, 21.318], [8.426, 8.374, 18.251], [0.232, 6.327, 19.616], [9.385, 1.049, 21.519], [4.13, 1.039, 21.518], [4.609, 2.863, 15.192], [3.256, 0.673, 15.586], [4.135, 4.542, 21.527], [2.666, 8.037, 22.915], [2.772, 7.501, 12.044], [4.019, 6.264, 17.835], [7.913, 4.545, 22.906], [9.744, 9.834, 17.711], [5.248, 9.791, 21.807], [3.114, 8.038, 17.726], [5.368, 6.341, 19.638], [1.293, 4.424, 14.645], [1.41, 1.05, 21.33], [4.134, 8.039, 21.524], [10.071, 2.531, 16.063], [6.623, 6.297, 23.285], [0.962, 3.638, 11.097], [0.004, 6.296, 21.815], [5.252, 6.292, 21.812], [2.669, 4.539, 22.92], [9.574, 2.486, 18.048], [2.754, 6.219, 19.48], [0.246, 9.772, 19.677], [2.514, 2.761, 18.696], [5.485, 2.808, 19.73], [9.308, 8.165, 14.289], [2.543, 2.797, 16.152], [8.571, 3.787, 14.337], [2.674, 9.008, 15.712], [2.055, 6.141, 13.546], [7.102, 2.054, 15.916], [6.359, 4.245, 15.234], [9.259, 6.269, 15.99], [8.652, 7.44, 10.415], [8.676, 1.47, 14.632], [5.655, 7.371, 12.615], [2.565, 4.977, 17.3], [6.638, 1.08, 13.609], [6.696, 7.103, 14.832], [5.846, 7.565, 17.402], [0.165, 2.781, 19.692], [0.458, 8.136, 17.59], [5.518, 4.811, 17.423], [-0.156, 4.535, 17.676]]}, "run_times": ["melt and quench of 2 cells with the learned potential PET-MAD, 64 runs (164 atoms): 2,238 to 6,788 s each on 4 vCPUs (AMD EPYC, Intel Xeon).", "r²SCAN relaxation, 128 runs (164 atoms): 142 to 1,430 s each on 16 vCPUs (AMD EPYC, Intel Xeon).", "HSE06 single point, 4 runs (164 atoms): 454 to 847 s each on 16 vCPUs (AMD EPYC, Intel Xeon)."]}